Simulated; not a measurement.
{"formula": "CsRbUSe3", "space_group": "C2/c", "property": "Bader charges", "method": {"name": "r²SCAN+rVV10, with Bader's analysis of the density", "program": "our DFT code", "known_error": "In our tests on over 100 crystals, our DFT code's and VASP's mean charges of an element differed by 0.01 e in the median, and by about 0.3 e at most, in perchlorates, where our DFT code's match a calculation with all the electrons."}, "notes": ["A Bader charge is not an oxidation state: in a salt it's usually smaller, and in an alloy it also counts how the atoms share the space.", "Our own script averages the atoms' charges, and gives any maximum of the density on a bond between two like atoms of a non-metal or metalloid to those atoms.", "The values leave out spin–orbit coupling.", "The remaining notes are on the crystal's structure and ground state.", "A partly filled 5f shell has several states in r²SCAN, and a calculation can end in one that is up to 0.1 eV per atom above the lowest, with another gap and another ranking of the magnetic orders.", "The ground state's moments on uranium are the spins alone, without the orbital moments that spin–orbit coupling brings. The real moments on uranium, and their order, may be quite different, or they may vanish.", "r²SCAN puts the filled 5f levels of uranium too high and the empty ones too low, so the real gap may be much wider than r²SCAN's.", "With spin–orbit coupling a gap in r²SCAN+rVV10 is usually too narrow, so it needn't be nearer the real one than the gap without.", "r²SCAN+rVV10 can choose the wrong magnetic order, or give one to a crystal that really has none."], "caution": "The crystal's structure or ground state is in some doubt; see the notes after the results.", "values": {"mean_charges_e": {"Cs": 0.81, "Rb": 0.8, "U": 1.92, "Se": -1.18}, "mean_basin_volumes_Å3": {"Cs": 42.8, "Rb": 30.1, "U": 24.5, "Se": 44.7}}, "structure": {"cell": {"a": 7.792, "b": 16.533, "c": 7.523, "beta": 106.79}, "sites": [["Cs", "4e", 0, 0.251, 0.25], ["Rb", "4e", 0, 0.5892, 0.25], ["U", "4e", 0, 0.9477, 0.25], ["Se", "4e", 0, 0.7867, 0.25], ["Se", "8f", 0.2175, 0.0543, 0.5074]], "relaxed_in": "r²SCAN+rVV10", "starting_structure": "a calculated one from the Alexandria database"}, "ground_state": {"method": "r²SCAN+rVV10", "program": "our DFT code", "energy_above_hull_meV_per_atom": 82, "magnetic_order": "antiferromagnetic"}, "notes_on_the_results": {"notes": ["The remaining notes are on the crystal's structure and ground state.", "The ground state's band edges weren't searched for again with spin–orbit coupling, so its gap with that may be too wide."]}, "run_times": {"this_property": ["Our DFT code, r²SCAN+rVV10 single point with Bader charges, with its SCF unconverged (24 atoms, 48 k-points, spin-polarised): 11 min on 16 vCPUs (Intel Xeon).", "Our DFT code, r²SCAN+rVV10 single point with Bader charges (24 atoms, 48 k-points, spin-polarised): 51 min on 32 vCPUs (Intel Xeon).", "Together these used 30 vCPU-hours."]}}